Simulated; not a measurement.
{"formula": "Ti3Fe2In", "space_group": "P4/mmm", "property": "plasma frequency and Fermi velocity", "method": {"name": "r²SCAN", "program": "The DFT code and BoltzTraP2 26.3.1", "known_error": "In our tests on 28 metals, its plasma frequencies missed the measured ones by 13% in the median and were mostly too high, most of all in the magnets Fe and FeSn, at 1.7 and 2.6 times the measured."}, "notes": ["BoltzTraP2 interpolated the bands from 216 irreducible k-points. The sums over the Fermi surface are at 300 K, without spin–orbit coupling. The plasma frequency is Drude's, unscreened. All electrons are taken to have one mean free path λ, which isn't calculated. Correlations that make electrons heavier are left out.", "These are the figures of the magnetic order that is given, and can change much with that order.", "The remaining notes are on the crystal's structure and ground state.", "r²SCAN puts the magnetic metals Cr, Fe and Co too low in energy beside many of their compounds, so one that has been made can seem unstable, most of all where that element is among its competing phases.", "r²SCAN can give a metal moments that are too large, or that the real one lacks, and can choose the wrong order."], "caution": "The crystal's structure or ground state is in some doubt; see the notes after the results.", "structure": {"cell": {"a": 3.077, "c": 9.799}, "sites": [["Ti", "1a", 0, 0, 0], ["Ti", "2g", 0, 0, 0.2939], ["Fe", "2h", 0.5, 0.5, 0.1566], ["In", "1d", 0.5, 0.5, 0.5]], "relaxed_in": "r²SCAN", "starting_structure": "a guess, made by putting other elements into a known structure and scaling its cell"}, "values": {"plasma_frequency_eV": 3.85, "rms_fermi_velocity_1e5_m_per_s": 4.06, "resistivity_times_mean_free_path_1e-16_ohm_m2": 15.3, "lowest_plasma_frequency_eV": 3.16, "highest_plasma_frequency_eV": 4.15, "resistivity_times_mean_free_path_along_best_axis_1e-16_ohm_m2": 13.3, "resistivity_times_mean_free_path_along_worst_axis_1e-16_ohm_m2": 21.5, "spin_polarisation_of_current_percent": 73}, "ground_state": {"method": "r²SCAN", "program": "dft", "energy_above_hull_meV_per_atom": 26, "magnetic_order": "ferrimagnetic", "kind_of_order_is_decided_in_this_method": false}, "notes_on_the_results": {"notes": ["The plasma frequency is 4.15 eV in the ab plane and 3.16 along c, with a root mean square of 3.85.", "The resistivity times λ is 13.3 × 10⁻¹⁶ Ω m² in the ab plane and 21.5 along c, with a harmonic mean of 15.3.", "The mean plasma frequency is 3.58 eV for the majority spin and 1.40 eV for the minority spin, which add in squares. In these sums the two spins have 0.28 and 0.25 states per eV and atom, with root-mean-square velocities of 5.17 and 2.17 × 10⁵ m/s. With one relaxation time, the current's spin polarisation is 73%, in favour of the majority spin.", "The remaining notes are on the crystal's structure and ground state.", "The magnetic order is undecided, since the lowest states are too close to rank with confidence."]}, "run_times": {"this_property": ["r²SCAN single point with band energies (6 atoms, 1,024 k-points, bands at 90 k-points, spin-polarised): 35 s on 4 vCPUs (AMD EPYC).", "r²SCAN single point with band energies, 2 runs (6 atoms, 1,024 k-points, spin-polarised): 14 s (bands at 216 k-points) and 17 s (bands at 320 k-points) on 16 vCPUs (AMD EPYC).", "BoltzTraP2, band interpolation and Boltzmann transport, 2 runs (6 atoms, 13 bands): 9 s (90 irreducible k-points) and 10 s (216 irreducible k-points) on 4 vCPUs (AMD EPYC).", "Together these used 12 vCPU-minutes."]}}